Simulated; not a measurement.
{"formula": "Sc7Pt3", "space_group": "P6_3mc", "property": "relaxed structure and formation energy", "method": {"name": "r²SCAN", "program": "dft", "known_error": "On alloys and other crystals with few anions or none in our tests, it missed measured formation enthalpies by 0.05 eV per atom and volumes by 1.5% on average. Its competing phases and elements may have used any of our builds. Put on one zero, their energies agreed within 0.13 meV per atom in nine of ten, but about one magnetic run in fifty ended in another state."}, "notes": ["A learned potential took the relaxation's first steps, and DFT finished it. No distortion of lower symmetry was looked for, except any that an order of spins or orbitals brings, so the crystal may be unstable against one.", "The values with spin–orbit coupling rest on a further run, with no atom moved and the spins started along c. All the others leave it out.", "The hull is built from a list of measured and predicted phases of these elements, in the same method. Most of those were relaxed by a learned potential and then loosely by DFT, which in a few left the potential's cell as it was.", "In our tests the cohesive energies of 22 transition metals missed by 0.4 eV per atom on average, and a compound carries its elements' errors in proportion.", "The states at the Fermi level are averaged over about 0.1 eV.", "A label such as Sc1 counts that element's sites, in the structure's order.", "The formation energy is relative to hcp Sc (ferromagnetic in r²SCAN, unlike the real metal; the moments lower that metal by about 40 meV per Sc atom) and fcc Pt.", "Our list of phases has no other structure of this formula, so none was compared.", "r²SCAN can give a metal moments that are too large, or that the real one lacks, and can choose the wrong order."], "structure": {"cell": {"a": 9.237, "c": 5.853}, "sites": [["Sc", "2b", "1/3", "2/3", 0], ["Sc", "6c", 0.1294, 0.8706, 0.1861], ["Sc", "6c", 0.463, 0.537, 0.4884], ["Pt", "6c", 0.1899, 0.8101, 0.754]], "relaxed_in": "r²SCAN", "before_relaxation": {"source": "a guess, made by putting other elements into another crystal's structure, and relaxing or resizing it with learned potentials", "space_group": "P6_3mc", "cell": {"a": 9.236, "c": 5.85}, "sites": [["Sc", "2b", "1/3", "2/3", 0], ["Sc", "6c", 0.1283, 0.8717, 0.1931], ["Sc", "6c", 0.461, 0.539, 0.4886], ["Pt", "6c", 0.1899, 0.8101, 0.7576]]}}, "values": {"formation_energy_eV_per_atom": -0.874, "energy_above_hull_meV_per_atom": 69, "cohesive_energy_eV_per_atom": 5.4, "band_gap_eV": 0.0, "states_at_fermi_level_per_eV_per_atom": 1.22, "unenhanced_sommerfeld_coefficient_mJ_per_K2_per_mol_of_atoms": 2.87, "density_g_per_cm3": 6.91, "volume_Å3_per_atom": 21.62, "magnetic_order": "ferromagnetic", "kind_of_order_is_decided_in_this_method": true, "net_moment_μB_per_formula_unit": 2.86, "formation_energy_with_spin_orbit_eV_per_atom": -0.874, "band_gap_with_spin_orbit_eV": 0.0, "states_at_fermi_level_with_spin_orbit_per_eV_per_atom": 1.19, "dimensions_of_bonding": 3, "is_polar": true, "nearest_neighbours_Å": {"Sc–Pt": 2.69}, "neighbours": {"Sc1": "3 Pt at 2.71 Å and 12 Sc at 3.26 to 3.64 Å", "Sc2": "4 Pt (1 at 2.71, 2 at 2.72 and 1 at 3.46 Å) and 11 Sc at 3.36 to 3.58 Å", "Sc3": "4 Pt (2 at 2.69 and 2 at 3.21 Å, the nearest two 95° apart) and 11 Sc at 3.16 to 3.64 Å", "Pt": "9 Sc (6 at 2.69 to 2.72 and 3 at 3.21 to 3.46 Å)"}, "shortest_distances_of_other_pairs_Å": {"Pt–Pt": 3.97}, "lowest_mixture_of_other_formulas": [{"formula": "Sc2Pt", "space_group": "Pnma", "share_of_atoms": 0.9, "formation_energy_eV_per_atom": -1.047, "structure_is_from": "the Materials Project"}, {"formula": "Sc", "share_of_atoms": 0.1}], "energy_above_that_mixture_meV_per_atom": 69}, "notes_on_the_results": {"notes": ["The relaxed crystal is itself among the listed phases, one built by analogy with a form of Y₇Pt₃."]}, "run_times": {"relaxation_and_ground_state": ["The learned potential PET-MAD, first guess at the structure, which DFT may not use (20 atoms): 13 s on 4 vCPUs (AMD EPYC).", "r²SCAN single point, 2 runs (20 atoms): 33 s (175 k-points, light settings) and 57 s (36 k-points, spin-polarised) on 4 vCPUs (Intel Xeon).", "r²SCAN single point, 8 runs (20 atoms, spin-polarised): from 39 s (175 k-points, light settings) to 3.4 min (324 k-points) on 16 vCPUs (Intel Xeon), summing to 12 min.", "r²SCAN relaxation (20 atoms, 112 k-points, spin-polarised, 6 steps): 1.8 min on 16 vCPUs (Intel Xeon).", "r²SCAN single point with band energies (20 atoms, 324 k-points, bands at 72 k-points, spin-polarised): 3.0 min on 16 vCPUs (Intel Xeon).", "r²SCAN single point with density of states (20 atoms, 80 k-points, 640-point k-mesh for the density of states, spin-polarised): 53 s on 16 vCPUs (Intel Xeon).", "r²SCAN+SOC single point with density of states (20 atoms, 80 k-points, 640-point k-mesh for the density of states): 2.4 min on 16 vCPUs (Intel Xeon).", "Together these used 5.4 vCPU-hours."]}}